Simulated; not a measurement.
{"formula": "CaMg14Zr", "space_group": "P4/mmm", "property": "orbital make-up of the electronic states", "method": {"name": "r²SCAN, with Löwdin's projections of the states", "program": "our DFT code", "known_error": "In our tests on 61 crystals, our DFT code and VASP agreed within 0.05 eV on a centre and 1 point on a share nine times in ten, but another choice of orbitals often changes a share by 10 to 60% of itself, and typically moves a centre by 0.1 eV, or by 0.3 for an early metal's d and 0.7 for a metal's p."}, "notes": ["Our DFT code projects the states on free atoms' orbitals, made orthogonal by Löwdin's method, and our own script averages over energy, so counts and shares are approximate.", "A shell's centre is the mean energy of the middle 80% of its filled states, over all its element's atoms, and its marks are the means around their 10% and 90% points. Its count includes its share of the bonds, so a formally empty shell has one too.", "Energies are from the Fermi level, and states are counted down to −17 eV. A shell may have gaps between its marks, so its centre is a mean and needn't be a level. Weight in a distant band can pull a mark far out, and the centre too.", "Densities of states are of both spins, and are converged to about 5%, except beside narrow peaks and in dips. Those at the Fermi level are averaged over about 0.1 eV, so beside a steep edge they take in its tail.", "The empty d shell of Ca is projected on for the shares, and not for the counts.", "The d shell of Ca is wide enough to take in part of the neighbours' states, so its weight at the Fermi level can be too high."], "caution": "Some of these results are doubtful; see the notes after them.", "values": {"filled_shells": {"Zr 4d": {"electrons_per_atom": 4.0, "centre_eV": -1.11, "lower_mark_eV": -2.8, "upper_mark_eV": -0.2}}, "states_at_the_fermi_level_per_eV_per_atom": 0.49, "mean_states_per_eV_per_atom_in_ranges_from_the_fermi_level": {"−1.5 to 0 eV": 0.5, "−0.3 to 0 eV": 0.47, "0 to 0.3 eV": 0.53, "0 to 1.5 eV": 0.47}, "shares_at_the_fermi_level_percent": {"Zr 4d": 28, "Ca 3d": 11, "the rest": 61}, "states_at_the_fermi_level_per_eV_per_atom_of_its_element": {"Ca 3d": 0.84, "Zr 4d": 2.24}}, "structure": {"cell": {"a": 6.802, "c": 8.051}, "sites": [["Ca", "1a", 0, 0, 0], ["Mg", "1b", 0, 0, 0.5], ["Mg", "1d", 0.5, 0.5, 0.5], ["Mg", "2e", 0, 0.5, 0.5], ["Mg", "2f", 0, 0.5, 0], ["Mg", "8r", 0.2601, 0.2601, 0.2596], ["Zr", "1c", 0.5, 0.5, 0]], "relaxed_in": "r²SCAN", "starting_structure": "a calculated one from the Alexandria database"}, "ground_state": {"method": "r²SCAN", "program": "our DFT code", "energy_above_hull_meV_per_atom": 45, "magnetic_order": "none"}, "notes_on_the_results": {"notes": ["Within 1.5 eV of the Fermi level the density of states, per eV and atom and averaged over about 0.1 eV, is highest (0.63) at +0.30 eV. Within 1.5 eV of the Fermi level it is lowest (0.36) at +0.70 eV.", "The rest of the states lies in shells that aren't named, such as most elements' outer s, or in no orbital, as between the atoms. At the Fermi level it is so large that the named shells are a poor description. Most metals' empty p shells aren't projected on, so their neighbours' counts and shares take in part of that weight."]}, "run_times": {"this_property": ["Our DFT code, r²SCAN single point with density of states, 2 runs (16 atoms, 5×5×5 k-mesh, 800-point k-mesh for the density of states): 25 to 33 s each on 16 vCPUs (AMD EPYC).", "Of these, the runs added for the analysis of the shells (methods run: r²SCAN) used 8.8 vCPU-minutes.", "Of these, the runs added for the analysis of the Fermi level (methods run: r²SCAN) used 6.7 vCPU-minutes.", "A calculation may also rest on runs that weren't added for it."]}}